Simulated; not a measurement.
{"material": "amorphous SiO₂/largely crystalline HfO₂ with an oxide layer of 75% Mo and 25% Ti", "family": "dipole layers between amorphous silica and largely crystalline hafnia", "design": {"dopant": "Mo", "codopant": "Ti", "share": 25}, "added_cations_1e14_per_cm2": {"Mo": 5.44, "Ti": 1.81}, "method": "Learned potentials made this structure. NEP89 quenched the two films, and PET-MAD relaxed them, and then, with every mass set to 25 u, melted the middle of the stack at 5000 K, held it at 3200 K for 4.5 ps, cooled it to 1400 K in 9 ps and then to 100 K, and relaxed it. r²SCAN at 500 eV (PAW, Γ point, dipole correction) then relaxed it for up to 12 steps, towards 0.12 eV/Å. Atoms tagged 0 stayed where the potentials put them, and those tagged 2 moved as one body. The undoped stacks' and crystalline oxides' values were calculated beforehand in the DFT code, with the same PAW files. A threshold shift is the vacuum step of a blank, which is the same stack with a layer of HfO₂, less this stack's.", "check_against_measurements": "This method missed its check: for six elements, differences between mean shifts were 0.32 V off, where 0.25 was allowed and predicting no change gives 0.44. That supports a large change's direction, and not its size. The other quantities are unchecked. No measured shift was compared for Mo. Measured with Ti alone, in other stacks: about +0.25 V for 1 nm of its oxide (Maeng et al., Applied Physics Letters 96, 082905, 2010).", "limits": "There is no silicon channel, gate metal or fixed charge, and the layer was put at the interface by hand. The potentials have no explicit long-range electrostatics. PET-MAD's energies favour large dipoles more than r²SCAN's do, so it probably exaggerates differences between layers. The slab's free faces can set its gap. The melt's height is fixed by an assumed volume for each oxide, which the added thickness mostly repeats.", "note": "This is one small glass. Its step scatters from glass to glass by 0.6 to 1.2 V, depending on the layer, so only the mean of many is a prediction. A state's shares are as the DFT code divides it among the atoms, and another division would give other shares.", "zero_of_the_shifts": "The blank only adds HfO₂ to HfO₂, which should shift nothing, yet its vacuum step lies 0.26 ± 0.05 V from that of the stack with no layer, for an unknown cause. So the zero of these shifts is unsure by about that much, and those from the blank were mostly more negative than the measured ones.", "threshold_shift_of_all_cells_V": {"mean": -0.298, "standard_error": 0.073, "cells": 119, "mean_from_the_stack_with_no_layer": -0.015}, "r2SCAN": {"vacuum_step_hafnia_less_silica_eV": -0.376, "slab_gap_eV": 2.204, "highest_filled_state_shares": {"Si": 0.0, "O": 0.94, "Hf": 0.05, "Mo": 0.0, "Ti": 0.0}, "lowest_empty_state_shares": {"Si": 0.0, "O": 0.37, "Hf": 0.03, "Mo": 0.59, "Ti": 0.02}, "threshold_shift_V": -0.021, "largest_force_left_eV_per_angstrom": 0.093, "dopants": {"Mo": {"effective_coordination_number": 4.63, "oxygen_bond_angstrom": 1.833, "share_of_its_oxygens_on_Si": 0.07, "share_of_its_oxygens_on_Hf": 0.75}, "Ti": {"effective_coordination_number": 4.34, "oxygen_bond_angstrom": 1.866, "share_of_its_oxygens_on_Si": 0.1, "share_of_its_oxygens_on_Hf": 0.8}}, "Si_O_Si_bridges": 44, "oxygens_on_one_Si": 8, "O_O_bonds": 0}, "structure_from_the_learned_potentials": {"cell_angstrom": [10.5, 10.5, 31.0], "elements": "Si O O Si Si Si Si O O Si Si O Si O O O O O O Si O O Si O O O O Si O Si O Si O O O O O O Si O O O Si O Si O Si Si O Si O Si Si O O Si O O O O O O O Si O Si O O O O O O O O O O Hf O O O O O O Hf Hf O Hf Hf Hf Hf O Hf O O Hf Hf Hf O O O O O O Hf Hf O O O O O O O Hf O O Hf O O O O O Hf O Hf O O O O O O O Hf O Hf O Hf Hf O O O Hf O Hf Hf O O Mo O O Mo O O O Mo O Mo O Ti O O O O O Mo O O Ti O Mo O O O O O", "tags": "111001111100101010001101100110101000101010111000011100101001101101110101111211211211111112111211211121221121112122111221211122121221121121112211111111111111111111111111111111", "positions_angstrom": [[2.58, 9.899, 15.173], [4.677, 4.713, 10.434], [3.867, 6.076, 12.548], [3.596, 3.694, 6.51], [5.059, 10.08, 8.33], [8.874, 4.466, 11.653], [2.325, 6.146, 12.126], [7.18, 9.405, 13.485], [9.769, 0.223, 14.226], [1.694, 9.217, 12.209], [6.963, 6.134, 8.097], [6.933, 4.547, 8.388], [9.408, 9.698, 10.927], [4.485, 0.013, 5.119], [7.198, 1.752, 13.43], [4.47, 0.942, 7.634], [2.291, 9.385, 13.684], [0.477, 1.61, 7.777], [4.698, 9.013, 7.182], [1.615, 8.083, 6.969], [1.503, 5.215, 13.179], [10.346, 5.877, 9.209], [4.222, 6.594, 6.463], [10.386, 4.118, 11.197], [7.92, 3.591, 10.679], [10.227, 4.294, 7.119], [6.672, 10.283, 8.496], [5.152, 5.441, 11.823], [3.178, 3.288, 13.956], [5.058, 1.201, 6.116], [8.573, 4.164, 13.197], [3.952, 9.093, 5.718], [9.941, 10.308, 9.557], [4.401, 7.62, 5.182], [2.312, 8.982, 5.76], [0.42, 6.954, 6.896], [1.957, 7.677, 11.869], [8.428, 6.353, 7.395], [4.39, 3.335, 9.588], [5.656, 6.439, 7.205], [0.103, 9.352, 11.943], [4.059, 3.789, 8.057], [3.719, 0.753, 11.001], [3.421, 2.2, 10.279], [7.208, 3.235, 9.293], [4.502, 2.638, 5.666], [7.608, 0.792, 7.597], [0.862, 3.185, 7.594], [8.03, 2.126, 8.469], [7.526, 7.109, 10.882], [8.38, 8.078, 15.736], [0.77, 4.832, 10.052], [9.959, 5.845, 7.635], [2.048, 3.235, 6.494], [8.297, 8.529, 10.926], [10.395, 0.1, 8.031], [6.95, 7.075, 9.374], [1.39, 3.783, 9.021], [3.802, 5.15, 5.862], [4.502, 10.242, 9.9], [5.763, 4.306, 12.771], [8.996, 0.065, 7.168], [2.065, 5.509, 10.676], [4.02, 1.881, 14.056], [0.916, 9.347, 7.77], [1.875, 4.163, 14.371], [5.8, 2.536, 9.607], [6.188, 6.708, 11.714], [6.688, 1.162, 6.281], [2.386, 10.36, 11.282], [2.917, 7.122, 7.378], [8.636, 6.031, 11.321], [1.228, 3.667, 21.193], [3.892, 5.27, 20.754], [6.976, 6.525, 20.39], [6.575, 0.337, 25.881], [6.565, 1.602, 16.738], [9.203, 1.885, 20.812], [8.505, 6.113, 24.24], [5.84, 2.45, 18.388], [7.312, 10.463, 20.187], [9.769, 4.073, 23.499], [9.354, 5.075, 21.117], [9.831, 0.53, 19.103], [0.661, 7.91, 19.57], [7.926, 2.932, 15.897], [4.491, 8.742, 17.796], [5.087, 6.758, 21.48], [10.442, 2.395, 22.375], [5.103, 5.913, 24.75], [8.866, 7.651, 22.089], [5.377, 2.438, 23.009], [1.583, 5.928, 19.588], [3.416, 9.504, 24.708], [5.512, 10.303, 21.056], [10.172, 6.044, 22.897], [7.442, 7.691, 23.534], [5.8, 10.225, 17.002], [0.906, 7.923, 21.536], [5.811, 1.83, 20.995], [6.488, 4.914, 25.724], [5.357, 5.08, 18.535], [0.208, 7.614, 24.004], [5.335, 9.956, 24.69], [2.419, 0.525, 20.094], [6.333, 8.523, 21.756], [7.249, 2.78, 23.791], [6.174, 6.084, 23.019], [6.918, 8.508, 18.525], [3.624, 0.099, 21.841], [1.827, 2.576, 23.625], [1.189, 0.8, 21.757], [2.58, 0.648, 23.453], [5.901, 7.984, 24.86], [8.523, 3.886, 18.78], [7.938, 8.446, 20.282], [3.739, 7.543, 22.625], [6.221, 0.369, 23.073], [4.461, 4.2, 23.727], [9.657, 9.526, 20.564], [3.349, 6.645, 25.252], [2.644, 4.116, 22.679], [1.174, 9.801, 15.961], [9.911, 3.273, 16.358], [8.384, 9.37, 24.152], [9.728, 0.905, 23.595], [0.49, 3.943, 17.885], [8.74, 2.5, 25.83], [3.145, 0.903, 14.998], [1.676, 5.739, 23.218], [4.296, 1.391, 24.277], [4.675, 3.458, 19.759], [4.695, 7.441, 19.608], [8.017, 1.029, 24.711], [9.212, 9.496, 17.713], [10.139, 9.321, 22.781], [8.142, 4.156, 24.925], [6.791, 4.071, 20.525], [0.831, 1.808, 19.327], [3.911, 2.938, 21.663], [2.299, 7.772, 24.008], [1.294, 9.703, 23.756], [7.466, 2.228, 19.857], [6.929, 3.633, 14.165], [4.246, 10.095, 19.405], [5.364, 2.217, 14.998], [7.479, 9.051, 16.805], [3.542, 9.066, 16.126], [8.147, 1.378, 18.183], [5.966, 5.932, 17.04], [5.957, 7.746, 16.445], [4.025, 6.609, 17.262], [3.157, 2.194, 19.329], [0.507, 6.377, 15.893], [10.31, 1.317, 16.925], [8.152, 0.282, 13.385], [9.6, 5.267, 15.839], [10.003, 10.301, 16.064], [8.62, 0.453, 11.628], [2.006, 5.253, 15.64], [0.381, 7.475, 14.617], [7.576, 5.968, 17.687], [6.022, 4.933, 15.6], [3.314, 6.195, 18.999], [4.272, 1.201, 12.544], [9.251, 7.006, 19.433], [1.534, 3.522, 19.262], [7.884, 0.157, 15.83], [8.25, 5.332, 19.782], [1.133, 9.862, 19.074], [0.668, 3.19, 14.839], [2.583, 7.912, 18.679], [3.109, 4.359, 18.481], [0.478, 7.257, 17.393]]}, "structure_after_r2SCAN": {"cell_angstrom": [10.5, 10.5, 31.0], "elements": "Si O O Si Si Si Si O O Si Si O Si O O O O O O Si O O Si O O O O Si O Si O Si O O O O O O Si O O O Si O Si O Si Si O Si O Si Si O O Si O O O O O O O Si O Si O O O O O O O O O O Hf O O O O O O Hf Hf O Hf Hf Hf Hf O Hf O O Hf Hf Hf O O O O O O Hf Hf O O O O O O O Hf O O Hf O O O O O Hf O Hf O O O O O O O Hf O Hf O Hf Hf O O O Hf O Hf Hf O O Mo O O Mo O O O Mo O Mo O Ti O O O O O Mo O O Ti O Mo O O O O O", "tags": "111001111100101010001101100110101000101010111000011100101001101101110101111211211211111112111211211121221121112122111221211122121221121121112211111111111111111111111111111111", "positions_angstrom": [[2.39, 10.126, 15.123], [4.645, 4.806, 10.379], [3.794, 6.23, 12.458], [3.596, 3.694, 6.51], [5.059, 10.08, 8.33], [8.853, 4.515, 11.659], [2.252, 6.303, 12.045], [7.004, 9.558, 13.388], [9.572, 0.442, 14.169], [1.613, 9.356, 12.177], [6.963, 6.134, 8.097], [6.933, 4.547, 8.388], [9.338, 9.789, 10.927], [4.485, 0.013, 5.119], [7.017, 1.918, 13.339], [4.47, 0.942, 7.634], [2.185, 9.503, 13.662], [0.477, 1.61, 7.777], [4.698, 9.013, 7.182], [1.615, 8.083, 6.969], [1.402, 5.434, 13.12], [10.303, 5.862, 9.212], [4.222, 6.594, 6.463], [10.38, 4.168, 11.23], [7.943, 3.622, 10.666], [10.227, 4.294, 7.119], [6.672, 10.283, 8.496], [5.08, 5.57, 11.76], [3.051, 3.495, 13.894], [5.058, 1.201, 6.116], [8.492, 4.225, 13.197], [3.952, 9.093, 5.718], [9.924, 10.334, 9.553], [4.401, 7.62, 5.182], [2.312, 8.982, 5.76], [0.42, 6.954, 6.896], [1.888, 7.832, 11.771], [8.428, 6.353, 7.395], [4.393, 3.39, 9.587], [5.656, 6.439, 7.205], [0.02, 9.508, 11.973], [4.059, 3.789, 8.057], [3.676, 0.833, 10.972], [3.393, 2.272, 10.243], [7.215, 3.243, 9.297], [4.502, 2.638, 5.666], [7.608, 0.792, 7.597], [0.862, 3.185, 7.594], [8.03, 2.126, 8.469], [7.504, 7.166, 10.873], [8.077, 8.219, 15.654], [0.752, 4.838, 10.047], [9.959, 5.845, 7.635], [2.048, 3.235, 6.494], [8.266, 8.587, 10.934], [10.395, 0.1, 8.031], [6.96, 7.096, 9.358], [1.39, 3.783, 9.021], [3.802, 5.15, 5.862], [4.482, 10.292, 9.903], [5.666, 4.443, 12.724], [8.996, 0.065, 7.168], [2.022, 5.603, 10.62], [3.876, 2.072, 13.992], [0.916, 9.347, 7.77], [1.738, 4.364, 14.305], [5.797, 2.581, 9.655], [6.137, 6.816, 11.675], [6.688, 1.162, 6.281], [2.323, 10.476, 11.244], [2.917, 7.122, 7.378], [8.594, 6.08, 11.336], [0.931, 3.896, 21.133], [3.605, 5.512, 20.686], [6.71, 6.744, 20.388], [6.261, 0.571, 25.828], [6.36, 1.792, 16.717], [8.909, 2.094, 20.764], [8.191, 6.347, 24.187], [5.564, 2.659, 18.324], [6.995, 10.679, 20.135], [9.455, 4.307, 23.446], [9.064, 5.322, 21.064], [9.567, 0.75, 19.067], [0.4, 8.094, 19.519], [7.749, 3.11, 15.868], [4.248, 8.978, 17.781], [4.789, 6.989, 21.426], [10.132, 2.631, 22.328], [4.788, 6.148, 24.697], [8.562, 7.889, 22.052], [5.058, 2.685, 22.964], [1.322, 6.148, 19.542], [3.101, 9.739, 24.655], [5.221, 10.547, 21.021], [9.859, 6.281, 22.85], [7.127, 7.926, 23.481], [5.603, 10.418, 16.966], [0.597, 8.114, 21.48], [5.521, 2.067, 20.962], [6.173, 5.149, 25.671], [5.028, 5.317, 18.471], [-0.107, 7.848, 23.951], [5.021, 10.19, 24.637], [2.139, 0.758, 20.051], [6.022, 8.756, 21.704], [6.935, 3.014, 23.738], [5.859, 6.313, 22.965], [6.707, 8.695, 18.461], [3.326, 0.338, 21.792], [1.513, 2.81, 23.572], [0.897, 1.052, 21.707], [2.265, 0.882, 23.4], [5.586, 8.218, 24.807], [8.268, 4.06, 18.807], [7.652, 8.673, 20.245], [3.431, 7.777, 22.558], [5.906, 0.603, 23.02], [4.147, 4.434, 23.674], [9.352, 9.767, 20.533], [3.034, 6.879, 25.199], [2.331, 4.35, 22.632], [0.973, 10.096, 15.889], [9.74, 3.501, 16.225], [8.069, 9.605, 24.099], [9.413, 1.139, 23.542], [0.221, 4.17, 17.802], [8.426, 2.734, 25.777], [2.956, 1.123, 14.918], [1.362, 5.973, 23.165], [3.981, 1.625, 24.224], [4.399, 3.683, 19.699], [4.436, 7.655, 19.536], [7.703, 1.263, 24.658], [8.986, 9.702, 17.62], [9.821, 9.556, 22.745], [7.827, 4.39, 24.872], [6.456, 4.301, 20.427], [0.549, 2.028, 19.265], [3.607, 3.183, 21.605], [1.984, 8.006, 23.955], [0.98, 9.937, 23.703], [7.178, 2.44, 19.807], [6.797, 3.793, 14.137], [3.969, 10.337, 19.355], [5.209, 2.397, 14.943], [7.265, 9.236, 16.742], [3.319, 9.309, 16.116], [7.869, 1.547, 18.147], [5.697, 6.135, 16.976], [5.707, 7.941, 16.424], [3.744, 6.84, 17.177], [2.866, 2.431, 19.285], [0.291, 6.595, 15.805], [10.042, 1.565, 16.881], [7.962, 0.443, 13.306], [9.381, 5.487, 15.721], [9.786, 10.555, 16.001], [8.506, 0.553, 11.561], [1.794, 5.457, 15.577], [0.158, 7.73, 14.56], [7.299, 6.106, 17.667], [5.81, 5.126, 15.542], [3.046, 6.412, 18.913], [4.173, 1.339, 12.521], [8.976, 7.244, 19.372], [1.247, 3.754, 19.204], [7.66, 0.33, 15.738], [7.966, 5.563, 19.717], [0.855, 10.068, 19.066], [0.53, 3.377, 14.737], [2.337, 8.147, 18.636], [2.813, 4.582, 18.41], [0.255, 7.446, 17.32]]}, "run_times": ["melt and quench of 2 cells with the learned potential PET-MAD, 64 runs (174 atoms): 2,381 to 6,620 s each on 4 vCPUs (AMD EPYC, Intel Xeon).", "r²SCAN relaxation, 127 runs (174 atoms): 99 to 1,526 s each on 16 vCPUs (AMD EPYC, Intel Xeon).", "HSE06 single point, 4 runs (174 atoms): 614 to 946 s each on 16 vCPUs (AMD EPYC, Intel Xeon)."]}